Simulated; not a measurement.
{"formula": "KAgCrO4", "space_group": "P2_1/m", "property": "band gap", "method": {"name": "HSE06, without phonons or spin–orbit coupling, but for the values that name the coupling", "program": "dft", "known_error": "We have no test on chromates, and in our tests on 35 oxides of other early transition metals with wide gaps, HSE06 lay 1.0 eV above the measured edge of absorption on average."}, "notes": ["The chromate ion also absorbs light below this gap, by an excitation within the ion, so the gap is no edge of absorption.", "HSE06's band edges were sought on its k-mesh, at points where the ground state's bands lie at or near their edges, and where its own levels pointed to a narrower gap. So a place that symmetry doesn't fix is usually taken from those bands, and is only rough.", "Coordinates of k are in the reciprocal axes of the conventional cell."], "structure": {"cell": {"a": 5.695, "b": 6.165, "c": 7.09, "beta": 111.92}, "sites": [["K", "2e", 0.1992, 0.25, 0.4595], ["Ag", "2e", 0.4254, 0.25, 0.0501], ["Cr", "2e", 0.7814, 0.25, 0.8381], ["O", "2e", 0.0415, 0.25, 0.787], ["O", "2e", 0.8461, 0.25, 0.0844], ["O", "4f", 0.3909, 0.5335, 0.2623]], "relaxed_in": "r²SCAN", "starting_structure": "a calculated one from the Alexandria database"}, "values": {"band_gap_eV": 3.06, "gap_type": "indirect", "valence_top_at": "near k = (0, 0.23, 0.5)", "conduction_bottom_at": "zone-boundary point k = (0.5, 0, −0.5)", "least_direct_gap_eV": 3.32, "least_direct_gap_at": "near k = (0.18, 0, −0.51)", "band_gap_with_spin_orbit_eV": 3.04}, "ground_state": {"method": "r²SCAN", "program": "dft", "energy_above_hull_meV_per_atom": 41, "band_gap_eV": 1.94, "magnetic_order": "none"}, "notes_on_the_results": {"notes": ["The gap with spin–orbit coupling is HSE06's, less the 0.02 eV that the coupling takes from the gap in r²SCAN on this structure."]}, "run_times": {"this_property": ["HSE06 single point with band energies (14 atoms, 48 k-points, bands at 6 k-points): 22 s on 16 vCPUs (Intel Xeon).", "r²SCAN+SOC single point with band energies (14 atoms, 48 k-points, with a search for the band edges over many further k-points): 21 s on 16 vCPUs (Intel Xeon).", "Together these used 11 vCPU-minutes.", "Of these, the runs added for a study of the band edges with spin–orbit coupling (methods run: r²SCAN+SOC) used 5.6 vCPU-minutes.", "A calculation may also rest on runs that weren't added for it."]}}